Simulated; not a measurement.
{"formula": "Ta6Fe5Co", "space_group": "Immm", "property": "relaxed structure and formation energy", "method": {"name": "r²SCAN", "program": "our DFT code", "known_error": "On magnetic metals in our tests, it missed measured formation enthalpies by 0.08 eV per atom and volumes by 2% on average. Its competing phases and elements may have used any of our builds. Put on one zero, their energies agreed within 0.13 meV per atom in nine of ten, but about one magnetic run in fifty ended in another state."}, "notes": ["A learned potential took the relaxation's first steps, and DFT finished it. No distortion of lower symmetry was looked for, except any that an order of spins or orbitals brings, so the crystal may be unstable against one.", "The values with spin–orbit coupling rest on a further run, with no atom moved and the spins started along c. All the others leave it out. In our tests on six compounds, our DFT code and VASP differed by 0.01 eV per atom on average in the coupling's effect on the formation energy.", "The hull is built from a list of measured and predicted phases of these elements, in the same method. Most of those were relaxed by a learned potential and then loosely by DFT, which in a few left the potential's cell as it was.", "In our tests the cohesive energies of 22 transition metals missed by 0.4 eV per atom on average, and a compound carries its elements' errors in proportion.", "The states at the Fermi level are averaged over about 0.1 eV.", "A label such as Ta1 counts that element's sites, in the structure's order.", "The formation energy is relative to bcc Ta, ferromagnetic bcc Fe and ferromagnetic fcc Co (lower in r²SCAN than its usual form).", "Our list of phases has no other structure of this formula, so none was compared.", "r²SCAN puts the magnetic metals Cr, Fe and Co too low in energy beside many of their compounds, so one that has been made can seem unstable, most of all where that element is among its competing phases. In our tests, the formation energies of CoSb, Co₂P, Zr₂Co, HfCo₂, FeGe, FeSi and Cr₃Si lay about 0.1 to 0.2 eV per atom above measured ones, but those of Pt's alloys with Cr or Fe (CrPt₃, FePt, FePt₃ and Fe₃Pt) lay about as far below.", "r²SCAN can give a metal moments that are too large, or that the real one lacks, and can choose the wrong order."], "values": {"formation_energy_eV_per_atom": -0.073, "energy_above_hull_meV_per_atom": 43, "cohesive_energy_eV_per_atom": 6.39, "band_gap_eV": 0.0, "states_at_fermi_level_per_eV_per_atom": 0.62, "unenhanced_sommerfeld_coefficient_mJ_per_K2_per_mol_of_atoms": 1.46, "density_g_per_cm3": 13.72, "volume_Å3_per_atom": 14.36, "magnetic_order": "ferromagnetic", "kind_of_order_is_decided_in_this_method": true, "net_moment_μB_per_formula_unit": 6.72, "formation_energy_with_spin_orbit_eV_per_atom": -0.085, "band_gap_with_spin_orbit_eV": 0.0, "states_at_fermi_level_with_spin_orbit_per_eV_per_atom": 0.58, "dimensions_of_bonding": 3, "is_polar": false, "nearest_neighbours_Å": {"Ta–Fe": 2.64, "Ta–Co": 2.66}, "neighbours": {"Ta1": "6 Fe (2 at 2.64 and 4 at 2.65 Å), 2 Co at 2.66 Å and 6 Ta (1 at 3.04, 4 at 3.07 and 1 at 3.09 Å)", "Ta2": "7 Fe (1 at 2.64, 2 at 2.65 and 4 at 2.66 Å), 1 Co at 2.66 Å and 6 Ta (3 at 3.05, 2 at 3.07 and 1 at 3.08 Å)", "Fe1": "8 Ta (4 at 2.65 and 4 at 2.66 Å), 2 Co at 3.07 Å and 4 Fe at 3.07 Å", "Fe2": "8 Ta (2 at 2.64 and 6 at 2.65 Å) and 6 Fe at 3.07 Å", "Fe3": "8 Ta (2 at 2.64 and 6 at 2.66 Å), 2 Co at 3.04 Å and 4 Fe at 3.07 Å", "Co": "8 Ta at 2.66 Å and 6 Fe (4 at 3.04 and 2 at 3.07 Å)"}, "lowest_mixture_of_other_formulas": [{"formula": "Ta6Fe7", "space_group": "R-3m", "share_of_atoms": 0.755, "formation_energy_eV_per_atom": -0.094, "structure_is_from": "the Materials Project"}, {"formula": "Ta2Co", "space_group": "I4/mcm", "share_of_atoms": 0.227, "formation_energy_eV_per_atom": -0.18, "structure_is_from": "the Materials Project"}, {"formula": "Fe9Co7", "space_group": "Pm-3m", "share_of_atoms": 0.018, "formation_energy_eV_per_atom": -0.205, "structure_is_from": "the Materials Project"}], "energy_above_that_mixture_meV_per_atom": 43}, "structure": {"cell": {"a": 4.33, "b": 6.131, "c": 12.986}, "sites": [["Ta", "4g", 0, 0.2482, 0], ["Ta", "8l", 0, 0.2509, 0.3326], ["Fe", "2b", 0, 0.5, 0.5], ["Fe", "4i", 0, 0, 0.1672], ["Fe", "4j", 0.5, 0, 0.3353], ["Co", "2c", 0.5, 0.5, 0]], "relaxed_in": "r²SCAN", "before_relaxation": {"source": "a calculated one from the Alexandria database", "space_group": "Immm", "cell": {"a": 4.332, "b": 6.15, "c": 13.007}, "sites": [["Ta", "4g", 0, 0.2483, 0], ["Ta", "8l", 0, 0.2509, 0.3326], ["Fe", "2b", 0, 0.5, 0.5], ["Fe", "4i", 0, 0, 0.167], ["Fe", "4j", 0.5, 0, 0.3351], ["Co", "2c", 0.5, 0.5, 0]]}}, "run_times": {"relaxation_and_ground_state": ["The learned potential PET-OMat, first guess at the structure, which DFT may not use (12 atoms): 6 s on 4 vCPUs (Intel Xeon).", "Our DFT code, r²SCAN single point, 10 runs (12 atoms): from 31 s (72 k-points, spin-polarised) to 57 s (243 k-points, spin-polarised, light settings) on 4 vCPUs (Intel Xeon), summing to 6.1 min.", "Our DFT code, r²SCAN single point, 34 runs (spin-polarised): from 6 s (12 atoms, 320 k-points, light settings) to 2.0 min (48 atoms, 144 k-points) on 16 vCPUs, summing to 19 min.", "Our DFT code, r²SCAN relaxation, 6 runs (spin-polarised): from 43 s (12 atoms, 240 k-points, 5 steps) to 2.0 min (24 atoms, 120 k-points, 6 steps) on 16 vCPUs, summing to 7.6 min.", "Our DFT code, r²SCAN single point (12 atoms, 240 k-points, spin-polarised, light settings): 16 s on 16 vCPUs (AMD EPYC).", "Our DFT code, r²SCAN single point with band energies (12 atoms, 576 k-points, bands at 220 k-points, spin-polarised): 21 s on 16 vCPUs (AMD EPYC).", "Our DFT code, r²SCAN single point with density of states (12 atoms, 135 k-points, 1,080-point k-mesh for the density of states, spin-polarised): 40 s on 16 vCPUs (Intel Xeon).", "Our DFT code, r²SCAN+SOC single point with density of states (12 atoms, 135 k-points, 1,080-point k-mesh for the density of states): 39 s on 16 vCPUs (AMD EPYC).", "Together these used 8.0 vCPU-hours."]}}